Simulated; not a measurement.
{"material": "amorphous B₂Hf₂O₇ on 4H-SiC", "family": "amorphous insulators on GaN and silicon carbide", "design": {"channel": "4H-SiC", "host": "Hf", "guest": "B", "share": 0.5, "nitrogen": 0}, "what": "one periodic stack of amorphous B₂Hf₂O₇ and 4H-SiC(0001), with two interfaces", "formula": "Hf18B18C120H24O75Si120", "method": "Quenched from the melt with the learned potential PET-MAD, and partly relaxed in r²SCAN with the channel's inner planes held. The barriers use this stack's line-up, HSE06 edges for the channel, and dielectric-dependent PBE0 edges for the vibrating glass. The channel is two mirrored halves, whose backs are capped with hydrogen and face each other across a gap.", "check_against_measurements": {"summary": "Barriers for holes were compared with 18 photoemission values from three groups, mostly of simple oxides on GaN. A change of insulator within one group's values was 0.63 eV off, against 1.03 eV for predicting no change, but among the metal oxides alone it was hardly better than predicting no change. Barriers for electrons failed the same check (1.6 eV off, no better than no change), and oxynitrides, the interface's own dipole and the other properties are unchecked.", "properties": {"barrier for holes": {"bar": "missed, with an error in a change of 0.63 eV, where 0.5 was allowed and predicting no change gives 1.03", "least_change_taken_as_resolved": "0.65 eV"}}, "failed": {"barrier for electrons": "an error in a change of 1.63 eV, against a bar of 0.50 and 1.60 for predicting no change"}}, "known_limit": "Against 12 measured cases on GaN and SiC, ten of this method's conduction edges were within about 0.8 eV, as often high as low. MgO's was about 3 eV too low, and that of an oxide of Al and Ti 1.5 eV too high. So a change in the barrier for electrons between insulators was no better than predicting none.", "caveats": ["By our own rule, a cell is partly crystallised if its cations' strongest Bragg peak is over half a perfect crystal's. Glassy ones have 0.15 to 0.4 of it, and some lie between.", "The hybrid's gaps of these glasses can miss those of real films by about 2 eV either way. Silica's is 9.9 eV against a measured 8.9 (Afanas'ev and Stesmans, 2000), and MgO's barriers on GaN are 2.3 eV for holes and 0.1 for electrons, against a measured 1.2 and 2.8 (Supardan and colleagues, 2019)."], "against_photoemission": "This very pair wasn't compared. In the check's Al₂Hf₂O₇ on 4H-SiC, the insulator's conduction edge over the channel's valence edge is 0.24 eV below one group's measured value, and the barrier for holes is 1.01 eV above one group's measured value. In the check's HfO₂ on 4H-SiC, the insulator's conduction edge over the channel's valence edge is 0.23 eV above one group's measured value, and the barrier for holes is 0.57 eV above one group's measured value. This design may miss by another amount.", "quench_ps": 13.8, "partly_crystallised": false, "strongest_bragg_peak_of_the_cations": 0.208, "barriers_ev": {"electrons": 1.492, "holes": 2.691}, "r2scan_gap_at_one_k_point_ev": 2.583, "largest_force_left_ev_angstrom": 0.086, "structure_from_learned_potential": {"lattice_angstrom": [[9.228, 5.328, 0.0], [-9.228, 5.328, 0.0], [0.0, 0.0, 44.736]], "sites_fractional": [["Si", 0.9998, 0.4991, 0.6122], ["Si", 0.1695, 0.8437, 0.6121], ["Si", 0.9937, 0.0069, 0.6132], ["Si", 0.167, 0.3378, 0.6129], ["Si", 0.3347, 0.6703, 0.6132], ["Si", 0.3287, 0.1665, 0.6118], ["Si", 0.5005, 0.5057, 0.6138], ["Si", 0.6642, 0.8332, 0.6125], ["Si", 0.4993, 1.0, 0.6118], ["Si", 0.6656, 0.3344, 0.6126], ["Si", 0.8326, 0.6676, 0.6133], ["Si", 0.8343, 0.1679, 0.6108], ["C", 0.1666, 0.6714, 0.6001], ["C", 0.3347, 0.0041, 0.5972], ["C", 0.1634, 0.1691, 0.5988], ["C", 0.3336, 0.5038, 0.5989], ["C", 0.4989, 0.8332, 0.5981], ["C", 0.4978, 0.3356, 0.5999], ["C", 0.6679, 0.6685, 0.5986], ["C", 0.8288, 0.0001, 0.5977], ["C", 0.6668, 0.168, 0.5986], ["C", 0.8339, 0.502, 0.5988], ["C", 0.9989, 0.8388, 0.6003], ["C", 0.0001, 0.3345, 0.5976], ["Si", 0.1669, 0.6676, 0.5568], ["Si", 0.3336, 0.0006, 0.5558], ["Si", 0.1658, 0.167, 0.5565], ["Si", 0.3336, 0.5009, 0.5566], ["Si", 0.4996, 0.8327, 0.5562], ["Si", 0.4995, 0.3339, 0.5569], ["Si", 0.6668, 0.6668, 0.5565], ["Si", 0.8324, 0.9997, 0.5559], ["Si", 0.6667, 0.1668, 0.5563], ["Si", 0.8334, 0.5004, 0.5565], ["Si", 0.9995, 0.8344, 0.5569], ["Si", 0.0001, 0.3335, 0.5559], ["C", 0.1667, 0.5, 0.5423], ["C", 0.3333, 0.8333, 0.5423], ["C", 0.1667, 1.0, 0.5423], ["C", 0.3333, 0.3333, 0.5423], ["C", 0.5, 0.6667, 0.5423], ["C", 0.5, 0.1667, 0.5423], ["C", 0.6667, 0.5, 0.5423], ["C", 0.8333, 0.8333, 0.5423], ["C", 0.6667, 1.0, 0.5423], ["C", 0.8333, 0.3333, 0.5423], ["C", 0.0, 0.6667, 0.5423], ["C", 0.0, 0.1667, 0.5423], ["Si", 0.1667, 0.5, 0.5], ["Si", 0.3333, 0.8333, 0.5], ["Si", 0.1667, 1.0, 0.5], ["Si", 0.3333, 0.3333, 0.5], ["Si", 0.5, 0.6667, 0.5], ["Si", 0.5, 0.1667, 0.5], ["Si", 0.6667, 0.5, 0.5], ["Si", 0.8333, 0.8333, 0.5], ["Si", 0.6667, 1.0, 0.5], ["Si", 0.8333, 0.3333, 0.5], ["Si", 0.0, 0.6667, 0.5], ["Si", 0.0, 0.1667, 0.5], ["C", 0.1667, 0.6667, 0.4859], ["C", 0.3333, 0.0, 0.4859], ["C", 0.1667, 0.1667, 0.4859], ["C", 0.3333, 0.5, 0.4859], ["C", 0.5, 0.8333, 0.4859], ["C", 0.5, 0.3333, 0.4859], ["C", 0.6667, 0.6667, 0.4859], ["C", 0.8333, 0.0, 0.4859], ["C", 0.6667, 0.1667, 0.4859], ["C", 0.8333, 0.5, 0.4859], ["C", 0.0, 0.8333, 0.4859], ["C", 0.0, 0.3333, 0.4859], ["Si", 0.1667, 0.6667, 0.4437], ["Si", 0.3333, 0.0, 0.4437], ["Si", 0.1667, 0.1667, 0.4437], ["Si", 0.3333, 0.5, 0.4437], ["Si", 0.5, 0.8333, 0.4437], ["Si", 0.5, 0.3333, 0.4437], ["Si", 0.6667, 0.6667, 0.4437], ["Si", 0.8333, 0.0, 0.4437], ["Si", 0.6667, 0.1667, 0.4437], ["Si", 0.8333, 0.5, 0.4437], ["Si", 0.0, 0.8333, 0.4437], ["Si", 0.0, 0.3333, 0.4437], ["C", 1.0, 0.5, 0.4298], ["C", 0.1667, 0.8333, 0.4298], ["C", 0.0, 0.0, 0.4298], ["C", 0.1667, 0.3333, 0.4298], ["C", 0.3333, 0.6667, 0.4298], ["C", 0.3333, 0.1667, 0.4298], ["C", 0.5, 0.5, 0.4298], ["C", 0.6667, 0.8333, 0.4298], ["C", 0.5, 1.0, 0.4298], ["C", 0.6667, 0.3333, 0.4298], ["C", 0.8333, 0.6667, 0.4298], ["C", 0.8333, 0.1667, 0.4298], ["Si", 1.0, 0.5, 0.3874], ["Si", 0.1667, 0.8333, 0.3874], ["Si", 0.0, 0.0, 0.3874], ["Si", 0.1667, 0.3333, 0.3874], ["Si", 0.3333, 0.6667, 0.3874], ["Si", 0.3333, 0.1667, 0.3874], ["Si", 0.5, 0.5, 0.3874], ["Si", 0.6667, 0.8333, 0.3874], ["Si", 0.5, 1.0, 0.3874], ["Si", 0.6667, 0.3333, 0.3874], ["Si", 0.8333, 0.6667, 0.3874], ["Si", 0.8333, 0.1667, 0.3874], ["C", 0.1667, 0.6667, 0.3734], ["C", 0.3333, 0.0, 0.3734], ["C", 0.1667, 0.1667, 0.3734], ["C", 0.3333, 0.5, 0.3734], ["C", 0.5, 0.8333, 0.3734], ["C", 0.5, 0.3333, 0.3734], ["C", 0.6667, 0.6667, 0.3734], ["C", 0.8333, 0.0, 0.3734], ["C", 0.6667, 0.1667, 0.3734], ["C", 0.8333, 0.5, 0.3734], ["C", 0.0, 0.8333, 0.3734], ["C", 0.0, 0.3333, 0.3734], ["H", 0.1667, 0.6667, 0.3494], ["H", 0.3333, 0.0, 0.3494], ["H", 0.1667, 0.1667, 0.3494], ["H", 0.3333, 0.5, 0.3494], ["H", 0.5, 0.8333, 0.3494], ["H", 0.5, 0.3333, 0.3494], ["H", 0.6667, 0.6667, 0.3494], ["H", 0.8333, 0.0, 0.3494], ["H", 0.6667, 0.1667, 0.3494], ["H", 0.8333, 0.5, 0.3494], ["H", 0.0, 0.8333, 0.3494], ["H", 0.0, 0.3333, 0.3494], ["Si", 0.0025, 0.5008, 0.0006], ["Si", 0.1622, 0.8272, 0.0016], ["Si", 0.0002, 0.0017, 0.9995], ["Si", 0.1678, 0.3334, 0.9993], ["Si", 0.3339, 0.6653, 0.0005], ["Si", 0.3314, 0.1591, 0.9978], ["Si", 0.501, 0.5012, 0.9984], ["Si", 0.6671, 0.8352, 1.0], ["Si", 0.4959, 0.995, 0.9983], ["Si", 0.6689, 0.3391, 0.999], ["Si", 0.8325, 0.6684, 0.0008], ["Si", 0.8333, 0.1668, 0.9997], ["C", 0.1669, 0.6642, 0.0151], ["C", 0.3323, 0.9964, 0.0139], ["C", 0.1693, 0.1671, 0.0131], ["C", 0.3341, 0.4984, 0.0137], ["C", 0.4996, 0.8335, 0.0139], ["C", 0.4981, 0.3311, 0.0121], ["C", 0.665, 0.6674, 0.0141], ["C", 0.8338, 0.0016, 0.0141], ["C", 0.6644, 0.1666, 0.012], ["C", 0.8353, 0.5014, 0.0143], ["C", 0.999, 0.8348, 0.0142], ["C", 0.0001, 0.3322, 0.0139], ["Si", 0.1667, 0.666, 0.0567], ["Si", 0.3337, 0.9997, 0.056], ["Si", 0.1676, 0.167, 0.0557], ["Si", 0.3337, 0.4995, 0.0559], ["Si", 0.4999, 0.8336, 0.0561], ["Si", 0.4993, 0.3328, 0.0553], ["Si", 0.6659, 0.6667, 0.0561], ["Si", 0.8336, 0.0004, 0.0562], ["Si", 0.6659, 0.1665, 0.0554], ["Si", 0.8336, 0.5001, 0.0563], ["Si", 0.9997, 0.8339, 0.0563], ["Si", 0.0, 0.3329, 0.0562], ["C", 0.1667, 0.5, 0.0702], ["C", 0.3333, 0.8333, 0.0702], ["C", 0.1667, 1.0, 0.0702], ["C", 0.3333, 0.3333, 0.0702], ["C", 0.5, 0.6667, 0.0702], ["C", 0.5, 0.1667, 0.0702], ["C", 0.6667, 0.5, 0.0702], ["C", 0.8333, 0.8333, 0.0702], ["C", 0.6667, 1.0, 0.0702], ["C", 0.8333, 0.3333, 0.0702], ["C", 0.0, 0.6667, 0.0702], ["C", 0.0, 0.1667, 0.0702], ["Si", 0.1667, 0.5, 0.1126], ["Si", 0.3333, 0.8333, 0.1126], ["Si", 0.1667, 1.0, 0.1126], ["Si", 0.3333, 0.3333, 0.1126], ["Si", 0.5, 0.6667, 0.1126], ["Si", 0.5, 0.1667, 0.1126], ["Si", 0.6667, 0.5, 0.1126], ["Si", 0.8333, 0.8333, 0.1126], ["Si", 0.6667, 1.0, 0.1126], ["Si", 0.8333, 0.3333, 0.1126], ["Si", 0.0, 0.6667, 0.1126], ["Si", 0.0, 0.1667, 0.1126], ["C", 0.1667, 0.6667, 0.1267], ["C", 0.3333, 0.0, 0.1267], ["C", 0.1667, 0.1667, 0.1267], ["C", 0.3333, 0.5, 0.1267], ["C", 0.5, 0.8333, 0.1267], ["C", 0.5, 0.3333, 0.1267], ["C", 0.6667, 0.6667, 0.1267], ["C", 0.8333, 0.0, 0.1267], ["C", 0.6667, 0.1667, 0.1267], ["C", 0.8333, 0.5, 0.1267], ["C", 0.0, 0.8333, 0.1267], ["C", 0.0, 0.3333, 0.1267], ["Si", 0.1667, 0.6667, 0.1689], ["Si", 0.3333, 0.0, 0.1689], ["Si", 0.1667, 0.1667, 0.1689], ["Si", 0.3333, 0.5, 0.1689], ["Si", 0.5, 0.8333, 0.1689], ["Si", 0.5, 0.3333, 0.1689], ["Si", 0.6667, 0.6667, 0.1689], ["Si", 0.8333, 0.0, 0.1689], ["Si", 0.6667, 0.1667, 0.1689], ["Si", 0.8333, 0.5, 0.1689], ["Si", 0.0, 0.8333, 0.1689], ["Si", 0.0, 0.3333, 0.1689], ["C", 1.0, 0.5, 0.1828], ["C", 0.1667, 0.8333, 0.1828], ["C", 0.0, 0.0, 0.1828], ["C", 0.1667, 0.3333, 0.1828], ["C", 0.3333, 0.6667, 0.1828], ["C", 0.3333, 0.1667, 0.1828], ["C", 0.5, 0.5, 0.1828], ["C", 0.6667, 0.8333, 0.1828], ["C", 0.5, 1.0, 0.1828], ["C", 0.6667, 0.3333, 0.1828], ["C", 0.8333, 0.6667, 0.1828], ["C", 0.8333, 0.1667, 0.1828], ["Si", 1.0, 0.5, 0.2251], ["Si", 0.1667, 0.8333, 0.2251], ["Si", 0.0, 0.0, 0.2251], ["Si", 0.1667, 0.3333, 0.2251], ["Si", 0.3333, 0.6667, 0.2251], ["Si", 0.3333, 0.1667, 0.2251], ["Si", 0.5, 0.5, 0.2251], ["Si", 0.6667, 0.8333, 0.2251], ["Si", 0.5, 1.0, 0.2251], ["Si", 0.6667, 0.3333, 0.2251], ["Si", 0.8333, 0.6667, 0.2251], ["Si", 0.8333, 0.1667, 0.2251], ["C", 0.1667, 0.6667, 0.2392], ["C", 0.3333, 0.0, 0.2392], ["C", 0.1667, 0.1667, 0.2392], ["C", 0.3333, 0.5, 0.2392], ["C", 0.5, 0.8333, 0.2392], ["C", 0.5, 0.3333, 0.2392], ["C", 0.6667, 0.6667, 0.2392], ["C", 0.8333, 0.0, 0.2392], ["C", 0.6667, 0.1667, 0.2392], ["C", 0.8333, 0.5, 0.2392], ["C", 0.0, 0.8333, 0.2392], ["C", 0.0, 0.3333, 0.2392], ["H", 0.1667, 0.6667, 0.2631], ["H", 0.3333, 0.0, 0.2631], ["H", 0.1667, 0.1667, 0.2631], ["H", 0.3333, 0.5, 0.2631], ["H", 0.5, 0.8333, 0.2631], ["H", 0.5, 0.3333, 0.2631], ["H", 0.6667, 0.6667, 0.2631], ["H", 0.8333, 0.0, 0.2631], ["H", 0.6667, 0.1667, 0.2631], ["H", 0.8333, 0.5, 0.2631], ["H", 0.0, 0.8333, 0.2631], ["H", 0.0, 0.3333, 0.2631], ["O", 0.835, 0.5039, 0.9091], ["O", 0.4793, 0.6668, 0.8588], ["O", 0.161, 0.3368, 0.9622], ["O", 0.1158, 0.2295, 0.762], ["Hf", 0.6814, 0.5478, 0.9346], ["O", 0.8231, 0.6653, 0.9649], ["B", 0.3624, 0.4004, 0.7173], ["Hf", 0.9337, 0.4995, 0.8444], ["O", 0.3347, 0.6745, 0.6509], ["O", 0.9981, 0.4014, 0.7051], ["O", 0.8243, 0.098, 0.8257], ["B", 0.1156, 0.9055, 0.7375], ["O", 0.3087, 0.0119, 0.6913], ["O", 0.1665, 0.3499, 0.649], ["O", 0.6091, 0.0438, 0.852], ["Hf", 0.4154, 0.0304, 0.8499], ["B", 0.1711, 0.177, 0.7411], ["O", 0.5323, 0.7804, 0.9071], ["O", 0.4712, 0.4123, 0.8451], ["Hf", 0.6342, 0.6329, 0.8313], ["O", 0.9708, 0.024, 0.6495], ["B", 0.5104, 0.7947, 0.7334], ["O", 0.3569, 0.5107, 0.7007], ["O", 0.3281, 0.6549, 0.9644], ["O", 0.0176, 0.8194, 0.7167], ["O", 0.1163, 0.5651, 0.7608], ["B", 0.5437, 0.1836, 0.9083], ["O", 0.2123, 0.7028, 0.9108], ["O", 0.1867, 0.6787, 0.6974], ["O", 0.8063, 0.0994, 0.7427], ["B", 0.2129, 0.6783, 0.881], ["O", 0.5147, 0.5067, 0.962], ["O", 0.7169, 0.648, 0.6965], ["O", 0.6682, 0.8523, 0.9639], ["Hf", 0.3545, 0.8589, 0.6799], ["O", 0.6002, 0.7372, 0.7325], ["O", 0.9337, 0.6608, 0.8665], ["O", 0.678, 0.3329, 0.6485], ["O", 0.436, 0.8091, 0.7559], ["B", 0.8047, 0.62, 0.6787], ["O", 0.1916, 0.8794, 0.6491], ["O", 0.0022, 0.019, 0.9634], ["O", 0.3226, 0.1257, 0.9613], ["O", 0.5588, 0.5686, 0.8962], ["O", 0.498, 0.8304, 0.7034], ["B", 0.8173, 0.9626, 0.8194], ["B", 0.1922, 0.0723, 0.8906], ["O", 0.2962, 0.4705, 0.9031], ["B", 0.8951, 0.0785, 0.6643], ["O", 0.2421, 0.2662, 0.717], ["B", 0.7941, 0.1076, 0.7126], ["Hf", 0.1968, 0.5218, 0.9337], ["O", 0.2864, 0.1259, 0.8667], ["O", 0.1682, 0.8286, 0.7538], ["O", 0.4849, 0.4291, 0.7322], ["Hf", 0.015, 0.6315, 0.7278], ["Hf", 0.0075, 0.1549, 0.9329], ["O", 0.8282, 0.0337, 0.9115], ["B", 0.7469, 0.1444, 0.8448], ["B", 0.8748, 0.6414, 0.8939], ["O", 0.6667, 0.1829, 0.9164], ["Hf", 0.8231, 0.3395, 0.6773], ["O", 0.1688, 0.1816, 0.9022], ["B", 0.5705, 0.3652, 0.8368], ["B", 0.3919, 0.716, 0.8448], ["O", 0.8311, 0.5676, 0.751], ["Hf", 0.1707, 0.4905, 0.6795], ["Hf", 0.3777, 0.3538, 0.8872], ["O", 0.6588, 0.8296, 0.649], ["O", 0.6142, 0.6145, 0.7895], ["O", 0.3057, 0.1448, 0.6483], ["O", 0.5078, 0.5284, 0.6497], ["O", 0.8594, 0.54, 0.6915], ["O", 0.7097, 0.4835, 0.8333], ["O", 0.881, 0.9719, 0.7928], ["O", 0.0091, 0.4961, 0.9635], ["O", 0.3262, 0.9323, 0.8125], ["Hf", 0.926, 0.1676, 0.7779], ["O", 0.8238, 0.7163, 0.9077], ["O", 0.4844, 0.9808, 0.9606], ["Hf", 0.6418, 0.9585, 0.9313], ["O", 0.8333, 0.1721, 0.9622], ["O", 0.4343, 0.0459, 0.9004], ["O", 0.4878, 0.9849, 0.6476], ["O", 0.0581, 0.6068, 0.8078], ["Hf", 0.8445, 0.3543, 0.9351], ["Hf", 0.2841, 0.9515, 0.9371], ["O", 0.6893, 0.3669, 0.9622], ["O", 0.5294, 0.2278, 0.8326], ["O", 0.8341, 0.6668, 0.6499], ["O", 0.3704, 0.6956, 0.8158], ["O", 0.1501, 0.9492, 0.9055], ["O", 0.5237, 0.3038, 0.9075], ["O", 0.1539, 0.8113, 0.9655], ["O", 0.0029, 0.4799, 0.6486], ["O", 0.1151, 0.5548, 0.8669], ["O", 0.8698, 0.0607, 0.6941], ["B", 0.264, 0.0213, 0.6638], ["O", 0.333, 0.7817, 0.8633], ["Hf", 0.6634, 0.5951, 0.7476], ["Hf", 0.2781, 0.7724, 0.7849], ["Hf", 0.559, 0.6826, 0.6809], ["O", 0.1561, 0.0442, 0.7444], ["O", 0.9475, 0.3619, 0.7925], ["O", 0.8482, 0.1656, 0.6486], ["O", 0.0074, 0.342, 0.9169], ["B", 0.0351, 0.5032, 0.7861], ["B", 0.5185, 0.6715, 0.8903], ["O", 0.8165, 0.2874, 0.852], ["O", 0.7137, 0.1616, 0.7008], ["O", 0.7553, 0.8432, 0.8367]]}, "structure_after_r2scan": {"lattice_angstrom": [[9.228, 5.328, 0.0], [-9.228, 5.328, 0.0], [0.0, 0.0, 44.736]], "sites_fractional": [["Si", 1.0, 0.4983, 0.6123], ["Si", 0.1695, 0.8423, 0.6122], ["Si", 0.9945, 0.006, 0.6132], ["Si", 0.1676, 0.3368, 0.6129], ["Si", 0.3349, 0.6694, 0.613], ["Si", 0.3288, 0.1652, 0.6121], ["Si", 0.5007, 0.5045, 0.6138], ["Si", 0.6645, 0.8322, 0.6127], ["Si", 0.4999, 0.9994, 0.6119], ["Si", 0.6659, 0.3334, 0.6128], ["Si", 0.8329, 0.6666, 0.6135], ["Si", 0.8347, 0.1672, 0.6109], ["C", 0.1666, 0.6705, 0.6001], ["C", 0.335, 0.0032, 0.5974], ["C", 0.1642, 0.1684, 0.5989], ["C", 0.3339, 0.5029, 0.5989], ["C", 0.4995, 0.8328, 0.5983], ["C", 0.4979, 0.3344, 0.6002], ["C", 0.6682, 0.6676, 0.5988], ["C", 0.8292, 0.9992, 0.5979], ["C", 0.6671, 0.1673, 0.5987], ["C", 0.8339, 0.5013, 0.599], ["C", 0.999, 0.8377, 0.6005], ["C", 0.0004, 0.3337, 0.5977], ["Si", 0.1668, 0.6675, 0.5568], ["Si", 0.3337, 0.0005, 0.5559], ["Si", 0.1659, 0.1669, 0.5565], ["Si", 0.3337, 0.5007, 0.5566], ["Si", 0.4998, 0.8326, 0.5563], ["Si", 0.4995, 0.3336, 0.557], ["Si", 0.6668, 0.6666, 0.5566], ["Si", 0.8323, 0.9995, 0.556], ["Si", 0.6667, 0.1666, 0.5563], ["Si", 0.8333, 0.5002, 0.5566], ["Si", 0.9996, 0.8343, 0.5569], ["Si", 0.0001, 0.3332, 0.556], ["C", 0.1667, 0.5, 0.5423], ["C", 0.3333, 0.8333, 0.5423], ["C", 0.1667, 1.0, 0.5423], ["C", 0.3333, 0.3333, 0.5423], ["C", 0.5, 0.6667, 0.5423], ["C", 0.5, 0.1667, 0.5423], ["C", 0.6667, 0.5, 0.5423], ["C", 0.8333, 0.8333, 0.5423], ["C", 0.6667, 1.0, 0.5423], ["C", 0.8333, 0.3333, 0.5423], ["C", 0.0, 0.6667, 0.5423], ["C", 0.0, 0.1667, 0.5423], ["Si", 0.1667, 0.5, 0.5], ["Si", 0.3333, 0.8333, 0.5], ["Si", 0.1667, 1.0, 0.5], ["Si", 0.3333, 0.3333, 0.5], ["Si", 0.5, 0.6667, 0.5], ["Si", 0.5, 0.1667, 0.5], ["Si", 0.6667, 0.5, 0.5], ["Si", 0.8333, 0.8333, 0.5], ["Si", 0.6667, 1.0, 0.5], ["Si", 0.8333, 0.3333, 0.5], ["Si", 0.0, 0.6667, 0.5], ["Si", 0.0, 0.1667, 0.5], ["C", 0.1667, 0.6667, 0.4859], ["C", 0.3333, 0.0, 0.4859], ["C", 0.1667, 0.1667, 0.4859], ["C", 0.3333, 0.5, 0.4859], ["C", 0.5, 0.8333, 0.4859], ["C", 0.5, 0.3333, 0.4859], ["C", 0.6667, 0.6667, 0.4859], ["C", 0.8333, 0.0, 0.4859], ["C", 0.6667, 0.1667, 0.4859], ["C", 0.8333, 0.5, 0.4859], ["C", 0.0, 0.8333, 0.4859], ["C", 0.0, 0.3333, 0.4859], ["Si", 0.1667, 0.6667, 0.4437], ["Si", 0.3333, 0.0, 0.4437], ["Si", 0.1667, 0.1667, 0.4437], ["Si", 0.3333, 0.5, 0.4437], ["Si", 0.5, 0.8333, 0.4437], ["Si", 0.5, 0.3333, 0.4437], ["Si", 0.6667, 0.6667, 0.4437], ["Si", 0.8333, 0.0, 0.4437], ["Si", 0.6667, 0.1667, 0.4437], ["Si", 0.8333, 0.5, 0.4437], ["Si", 0.0, 0.8333, 0.4437], ["Si", 0.0, 0.3333, 0.4437], ["C", 1.0, 0.5, 0.4298], ["C", 0.1667, 0.8333, 0.4298], ["C", 0.0, 0.0, 0.4298], ["C", 0.1667, 0.3333, 0.4298], ["C", 0.3333, 0.6667, 0.4298], ["C", 0.3333, 0.1667, 0.4298], ["C", 0.5, 0.5, 0.4298], ["C", 0.6667, 0.8333, 0.4298], ["C", 0.5, 1.0, 0.4298], ["C", 0.6667, 0.3333, 0.4298], ["C", 0.8333, 0.6667, 0.4298], ["C", 0.8333, 0.1667, 0.4298], ["Si", 1.0, 0.5, 0.3874], ["Si", 0.1667, 0.8333, 0.3874], ["Si", 0.0, 0.0, 0.3874], ["Si", 0.1667, 0.3333, 0.3874], ["Si", 0.3333, 0.6667, 0.3874], ["Si", 0.3333, 0.1667, 0.3874], ["Si", 0.5, 0.5, 0.3874], ["Si", 0.6667, 0.8333, 0.3874], ["Si", 0.5, 1.0, 0.3874], ["Si", 0.6667, 0.3333, 0.3874], ["Si", 0.8333, 0.6667, 0.3874], ["Si", 0.8333, 0.1667, 0.3874], ["C", 0.1667, 0.6667, 0.3734], ["C", 0.3333, 0.0, 0.3734], ["C", 0.1667, 0.1667, 0.3734], ["C", 0.3333, 0.5, 0.3734], ["C", 0.5, 0.8333, 0.3734], ["C", 0.5, 0.3333, 0.3734], ["C", 0.6667, 0.6667, 0.3734], ["C", 0.8333, 0.0, 0.3734], ["C", 0.6667, 0.1667, 0.3734], ["C", 0.8333, 0.5, 0.3734], ["C", 0.0, 0.8333, 0.3734], ["C", 0.0, 0.3333, 0.3734], ["H", 0.1667, 0.6667, 0.3494], ["H", 0.3333, 0.0, 0.3494], ["H", 0.1667, 0.1667, 0.3494], ["H", 0.3333, 0.5, 0.3494], ["H", 0.5, 0.8333, 0.3494], ["H", 0.5, 0.3333, 0.3494], ["H", 0.6667, 0.6667, 0.3494], ["H", 0.8333, 0.0, 0.3494], ["H", 0.6667, 0.1667, 0.3494], ["H", 0.8333, 0.5, 0.3494], ["H", 0.0, 0.8333, 0.3494], ["H", 0.0, 0.3333, 0.3494], ["Si", 0.0029, 0.4993, 0.0007], ["Si", 0.1626, 0.8262, 0.0017], ["Si", 0.0004, 0.0002, 0.0], ["Si", 0.1676, 0.3313, 0.9997], ["Si", 0.3338, 0.664, 0.0005], ["Si", 0.3317, 0.1597, 0.9987], ["Si", 0.5019, 0.5003, 0.9984], ["Si", 0.667, 0.8338, 0.0002], ["Si", 0.4967, 0.9943, 0.9988], ["Si", 0.6695, 0.3379, 0.9992], ["Si", 0.8332, 0.6674, 0.0009], ["Si", 0.8338, 0.1651, 0.0001], ["C", 0.1672, 0.6633, 0.015], ["C", 0.3325, 0.9958, 0.0139], ["C", 0.1689, 0.1659, 0.0135], ["C", 0.3346, 0.4974, 0.0135], ["C", 0.4996, 0.8321, 0.014], ["C", 0.4991, 0.3308, 0.0123], ["C", 0.6657, 0.6665, 0.014], ["C", 0.8337, 0.9999, 0.0142], ["C", 0.665, 0.1658, 0.012], ["C", 0.8358, 0.5005, 0.0142], ["C", 0.9995, 0.8335, 0.0143], ["C", 0.0004, 0.331, 0.0141], ["Si", 0.1667, 0.6657, 0.0567], ["Si", 0.3336, 0.9994, 0.0561], ["Si", 0.1675, 0.1668, 0.0559], ["Si", 0.3338, 0.4993, 0.0559], ["Si", 0.4997, 0.8331, 0.0561], ["Si", 0.4995, 0.3327, 0.0554], ["Si", 0.666, 0.6666, 0.0561], ["Si", 0.8335, 0.0, 0.0562], ["Si", 0.666, 0.1664, 0.0555], ["Si", 0.8338, 0.5, 0.0563], ["Si", 0.9996, 0.8335, 0.0563], ["Si", 0.0, 0.3327, 0.0562], ["C", 0.1667, 0.5, 0.0702], ["C", 0.3333, 0.8333, 0.0702], ["C", 0.1667, 1.0, 0.0702], ["C", 0.3333, 0.3333, 0.0702], ["C", 0.5, 0.6667, 0.0702], ["C", 0.5, 0.1667, 0.0702], ["C", 0.6667, 0.5, 0.0702], ["C", 0.8333, 0.8333, 0.0702], ["C", 0.6667, 1.0, 0.0702], ["C", 0.8333, 0.3333, 0.0702], ["C", 0.0, 0.6667, 0.0702], ["C", 0.0, 0.1667, 0.0702], ["Si", 0.1667, 0.5, 0.1126], ["Si", 0.3333, 0.8333, 0.1126], ["Si", 0.1667, 1.0, 0.1126], ["Si", 0.3333, 0.3333, 0.1126], ["Si", 0.5, 0.6667, 0.1126], ["Si", 0.5, 0.1667, 0.1126], ["Si", 0.6667, 0.5, 0.1126], ["Si", 0.8333, 0.8333, 0.1126], ["Si", 0.6667, 1.0, 0.1126], ["Si", 0.8333, 0.3333, 0.1126], ["Si", 0.0, 0.6667, 0.1126], ["Si", 0.0, 0.1667, 0.1126], ["C", 0.1667, 0.6667, 0.1267], ["C", 0.3333, 0.0, 0.1267], ["C", 0.1667, 0.1667, 0.1267], ["C", 0.3333, 0.5, 0.1267], ["C", 0.5, 0.8333, 0.1267], ["C", 0.5, 0.3333, 0.1267], ["C", 0.6667, 0.6667, 0.1267], ["C", 0.8333, 0.0, 0.1267], ["C", 0.6667, 0.1667, 0.1267], ["C", 0.8333, 0.5, 0.1267], ["C", 0.0, 0.8333, 0.1267], ["C", 0.0, 0.3333, 0.1267], ["Si", 0.1667, 0.6667, 0.1689], ["Si", 0.3333, 0.0, 0.1689], ["Si", 0.1667, 0.1667, 0.1689], ["Si", 0.3333, 0.5, 0.1689], ["Si", 0.5, 0.8333, 0.1689], ["Si", 0.5, 0.3333, 0.1689], ["Si", 0.6667, 0.6667, 0.1689], ["Si", 0.8333, 0.0, 0.1689], ["Si", 0.6667, 0.1667, 0.1689], ["Si", 0.8333, 0.5, 0.1689], ["Si", 0.0, 0.8333, 0.1689], ["Si", 0.0, 0.3333, 0.1689], ["C", 1.0, 0.5, 0.1828], ["C", 0.1667, 0.8333, 0.1828], ["C", 0.0, 0.0, 0.1828], ["C", 0.1667, 0.3333, 0.1828], ["C", 0.3333, 0.6667, 0.1828], ["C", 0.3333, 0.1667, 0.1828], ["C", 0.5, 0.5, 0.1828], ["C", 0.6667, 0.8333, 0.1828], ["C", 0.5, 1.0, 0.1828], ["C", 0.6667, 0.3333, 0.1828], ["C", 0.8333, 0.6667, 0.1828], ["C", 0.8333, 0.1667, 0.1828], ["Si", 1.0, 0.5, 0.2251], ["Si", 0.1667, 0.8333, 0.2251], ["Si", 0.0, 0.0, 0.2251], ["Si", 0.1667, 0.3333, 0.2251], ["Si", 0.3333, 0.6667, 0.2251], ["Si", 0.3333, 0.1667, 0.2251], ["Si", 0.5, 0.5, 0.2251], ["Si", 0.6667, 0.8333, 0.2251], ["Si", 0.5, 1.0, 0.2251], ["Si", 0.6667, 0.3333, 0.2251], ["Si", 0.8333, 0.6667, 0.2251], ["Si", 0.8333, 0.1667, 0.2251], ["C", 0.1667, 0.6667, 0.2392], ["C", 0.3333, 0.0, 0.2392], ["C", 0.1667, 0.1667, 0.2392], ["C", 0.3333, 0.5, 0.2392], ["C", 0.5, 0.8333, 0.2392], ["C", 0.5, 0.3333, 0.2392], ["C", 0.6667, 0.6667, 0.2392], ["C", 0.8333, 0.0, 0.2392], ["C", 0.6667, 0.1667, 0.2392], ["C", 0.8333, 0.5, 0.2392], ["C", 0.0, 0.8333, 0.2392], ["C", 0.0, 0.3333, 0.2392], ["H", 0.1667, 0.6667, 0.2631], ["H", 0.3333, 0.0, 0.2631], ["H", 0.1667, 0.1667, 0.2631], ["H", 0.3333, 0.5, 0.2631], ["H", 0.5, 0.8333, 0.2631], ["H", 0.5, 0.3333, 0.2631], ["H", 0.6667, 0.6667, 0.2631], ["H", 0.8333, 0.0, 0.2631], ["H", 0.6667, 0.1667, 0.2631], ["H", 0.8333, 0.5, 0.2631], ["H", 0.0, 0.8333, 0.2631], ["H", 0.0, 0.3333, 0.2631], ["O", 0.832, 0.4905, 0.9091], ["O", 0.4789, 0.6553, 0.8579], ["O", 0.161, 0.3304, 0.9626], ["O", 0.121, 0.2192, 0.7657], ["Hf", 0.6855, 0.5431, 0.9352], ["O", 0.8248, 0.6639, 0.9648], ["B", 0.3633, 0.4005, 0.7188], ["Hf", 0.932, 0.4778, 0.8422], ["O", 0.3351, 0.6733, 0.6509], ["O", 0.0005, 0.4009, 0.7048], ["O", 0.8244, 0.0831, 0.8265], ["B", 0.1142, 0.8981, 0.7372], ["O", 0.3094, 0.0076, 0.6915], ["O", 0.1676, 0.3482, 0.6491], ["O", 0.606, 0.0254, 0.8522], ["Hf", 0.4132, 0.0164, 0.8506], ["B", 0.1738, 0.1717, 0.743], ["O", 0.5317, 0.7692, 0.9066], ["O", 0.4744, 0.3991, 0.8449], ["Hf", 0.6403, 0.6209, 0.8329], ["O", 0.9722, 0.0237, 0.6497], ["B", 0.513, 0.793, 0.7337], ["O", 0.3577, 0.508, 0.7014], ["O", 0.3274, 0.6534, 0.9642], ["O", 0.016, 0.8121, 0.7164], ["O", 0.1125, 0.5512, 0.7603], ["B", 0.5446, 0.1725, 0.9082], ["O", 0.1988, 0.6744, 0.9085], ["O", 0.1894, 0.6772, 0.6976], ["O", 0.8193, 0.1026, 0.7438], ["B", 0.2058, 0.654, 0.879], ["O", 0.5173, 0.5056, 0.9618], ["O", 0.7169, 0.645, 0.6967], ["O", 0.6666, 0.8491, 0.964], ["Hf", 0.3578, 0.8567, 0.6798], ["O", 0.6061, 0.7395, 0.7339], ["O", 0.932, 0.6375, 0.8653], ["O", 0.6779, 0.3304, 0.6488], ["O", 0.4373, 0.8075, 0.7559], ["B", 0.8048, 0.6172, 0.6788], ["O", 0.1917, 0.876, 0.6494], ["O", 0.0027, 0.0147, 0.9638], ["O", 0.3238, 0.1297, 0.962], ["O", 0.5618, 0.5598, 0.895], ["O", 0.4995, 0.8259, 0.7036], ["B", 0.8196, 0.9483, 0.82], ["B", 0.1926, 0.064, 0.8907], ["O", 0.3016, 0.4618, 0.9036], ["B", 0.8984, 0.0795, 0.6645], ["O", 0.2429, 0.2669, 0.7198], ["B", 0.8035, 0.111, 0.7138], ["Hf", 0.1999, 0.5131, 0.9342], ["O", 0.2868, 0.1159, 0.8667], ["O", 0.165, 0.8199, 0.7538], ["O", 0.4863, 0.4311, 0.7339], ["Hf", 0.0145, 0.624, 0.7276], ["Hf", 0.0073, 0.1479, 0.933], ["O", 0.8263, 0.0245, 0.9123], ["B", 0.7442, 0.127, 0.8455], ["B", 0.8742, 0.624, 0.8929], ["O", 0.6676, 0.1743, 0.9168], ["Hf", 0.8236, 0.336, 0.6769], ["O", 0.1688, 0.1735, 0.9021], ["B", 0.571, 0.3497, 0.8361], ["B", 0.3895, 0.7016, 0.8437], ["O", 0.8327, 0.5639, 0.7514], ["Hf", 0.1729, 0.4898, 0.6792], ["Hf", 0.3794, 0.3427, 0.8869], ["O", 0.6603, 0.8276, 0.6494], ["O", 0.6212, 0.6092, 0.7911], ["O", 0.3053, 0.141, 0.6486], ["O", 0.5076, 0.5255, 0.6499], ["O", 0.8576, 0.5353, 0.6915], ["O", 0.7105, 0.466, 0.8322], ["O", 0.8824, 0.9605, 0.7931], ["O", 0.0092, 0.491, 0.9637], ["O", 0.3243, 0.9213, 0.8129], ["Hf", 0.9296, 0.1603, 0.7801], ["O", 0.827, 0.7042, 0.906], ["O", 0.4845, 0.9802, 0.961], ["Hf", 0.6382, 0.9497, 0.9309], ["O", 0.8349, 0.1685, 0.9625], ["O", 0.4353, 0.033, 0.9008], ["O", 0.4901, 0.985, 0.6478], ["O", 0.0611, 0.6065, 0.8068], ["Hf", 0.8465, 0.3465, 0.9357], ["Hf", 0.2884, 0.9573, 0.939], ["O", 0.6907, 0.3641, 0.9622], ["O", 0.5284, 0.2112, 0.8328], ["O", 0.8353, 0.6656, 0.6501], ["O", 0.3679, 0.6828, 0.8146], ["O", 0.1532, 0.9432, 0.9062], ["O", 0.5219, 0.2907, 0.9073], ["O", 0.1564, 0.8112, 0.9655], ["O", 0.0037, 0.4793, 0.6488], ["O", 0.1141, 0.5318, 0.8636], ["O", 0.8777, 0.0652, 0.6946], ["B", 0.2646, 0.0174, 0.664], ["O", 0.3277, 0.7635, 0.8624], ["Hf", 0.667, 0.5957, 0.7485], ["Hf", 0.2763, 0.765, 0.7849], ["Hf", 0.5598, 0.6785, 0.6806], ["O", 0.1561, 0.0373, 0.7439], ["O", 0.9535, 0.3588, 0.796], ["O", 0.8489, 0.1651, 0.649], ["O", 0.0089, 0.3348, 0.9171], ["B", 0.0377, 0.4986, 0.7863], ["B", 0.5174, 0.6603, 0.8897], ["O", 0.8124, 0.2688, 0.8532], ["O", 0.7208, 0.1642, 0.7028], ["O", 0.7646, 0.8319, 0.838]]}, "definitions": "The barrier for holes is the channel's valence edge less the insulator's, and that for electrons is the insulator's conduction edge less the channel's. By our own rule, the glass's valence edge passes over one filled level for every 20 anions, which in oxides usually puts it 0.2 to 0.7 eV under the highest, and with nitrogen can put it further. Its conduction edge passes over up to as many empty levels that are spread over fewer than ten atoms.", "run_times": ["r²SCAN and HSE06 on the channel's crystal (8 atoms): 8 s on 16 vCPUs (Intel Xeon).", "melt, quench and vibrations of the glass with PET-MAD, 6 runs (110 atoms): 899 to 1,088 s each on 4 vCPUs (Intel Xeon).", "r²SCAN relaxation of the glass in the DFT code, 6 runs (110 atoms): 247 to 1,365 s each on 16 vCPUs (AMD EPYC, Intel Xeon).", "levels of the glass in the DFT code, once with HSE06 and twice with dielectric-dependent PBE0, 6 runs (110 atoms): 320 to 625 s each on 16 vCPUs (AMD EPYC, Intel Xeon).", "melt and quench of the insulator on the channel with PET-MAD, 10 runs (279 atoms): 681 to 1,818 s each on 16 vCPUs (AMD EPYC, Intel Xeon).", "r²SCAN relaxation of the stack in the DFT code, 10 runs (375 atoms): 219 to 516 s each on 16 vCPUs (AMD EPYC)."]}